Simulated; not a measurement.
{"material": "amorphous Ga₀.₈B₀.₂O₀.₉₁N₀.₃₉ on GaN", "family": "amorphous insulators on GaN and silicon carbide", "design": {"channel": "GaN", "host": "Ga", "guest": "B", "share": 0.2, "nitrogen": 0.3}, "what": "one periodic stack of amorphous Ga₀.₈B₀.₂O₀.₉₁N₀.₃₉ and GaN(0001), with two interfaces", "formula": "Ga168B12H18N146O60", "method": "Quenched from the melt with the learned potential PET-MAD, and partly relaxed in r²SCAN with the channel's inner planes held. The barriers use this stack's line-up, HSE06 edges for the channel, and dielectric-dependent PBE0 edges for the vibrating glass. The channel is two mirrored halves, whose backs are capped with hydrogen and face each other across a gap.", "check_against_measurements": {"summary": "Barriers for holes were compared with 18 photoemission values from three groups, mostly of simple oxides on GaN. A change of insulator within one group's values was 0.63 eV off, against 1.03 eV for predicting no change, but among the metal oxides alone it was hardly better than predicting no change. Barriers for electrons failed the same check (1.6 eV off, no better than no change), and oxynitrides, the interface's own dipole and the other properties are unchecked.", "properties": {"barrier for holes": {"bar": "missed, with an error in a change of 0.63 eV, where 0.5 was allowed and predicting no change gives 1.03", "least_change_taken_as_resolved": "0.65 eV"}}, "failed": {"barrier for electrons": "an error in a change of 1.63 eV, against a bar of 0.50 and 1.60 for predicting no change"}}, "known_limit": "Against 12 measured cases on GaN and SiC, ten of this method's conduction edges were within about 0.8 eV, as often high as low. MgO's was about 3 eV too low, and that of an oxide of Al and Ti 1.5 eV too high. So a change in the barrier for electrons between insulators was no better than predicting none.", "caveats": ["By our own rule, a cell is partly crystallised if its cations' strongest Bragg peak is over half a perfect crystal's. Glassy ones have 0.15 to 0.4 of it, and some lie between.", "The hybrid's gaps of these glasses can miss those of real films by about 2 eV either way. Silica's is 9.9 eV against a measured 8.9 (Afanas'ev and Stesmans, 2000), and MgO's barriers on GaN are 2.3 eV for holes and 0.1 for electrons, against a measured 1.2 and 2.8 (Supardan and colleagues, 2019)."], "against_photoemission": "This very pair wasn't compared. In the check's Ga₂O₃ on GaN, the insulator's conduction edge over the channel's valence edge is 0.38 eV below one group's measured value, and the barrier for holes is within 0.1 eV of one group's measured value. Nitrogen moves the valence edge, and this design may miss by another amount.", "quench_ps": 13.8, "partly_crystallised": false, "strongest_bragg_peak_of_the_cations": 0.146, "barriers_ev": {"electrons": 0.41, "holes": 0.407}, "r2scan_gap_at_one_k_point_ev": 1.547, "largest_force_left_ev_angstrom": 0.101, "structure_from_learned_potential": {"lattice_angstrom": [[9.567, 5.524, 0.0], [-9.567, 5.524, 0.0], [0.0, 0.0, 46.778]], "sites_fractional": [["Ga", 0.0045, 0.5011, 0.5968], ["Ga", 0.1635, 0.8322, 0.6], ["Ga", 0.0054, 0.0068, 0.5994], ["Ga", 0.1752, 0.3443, 0.5993], ["Ga", 0.3373, 0.6721, 0.6012], ["Ga", 0.34, 0.1587, 0.6019], ["Ga", 0.4976, 0.4994, 0.5987], ["Ga", 0.6685, 0.8355, 0.5984], ["Ga", 0.5022, 0.0007, 0.5982], ["Ga", 0.6655, 0.3346, 0.6066], ["Ga", 0.8365, 0.6711, 0.5996], ["Ga", 0.8388, 0.1714, 0.5973], ["N", 0.1682, 0.6696, 0.5862], ["N", 0.3322, 0.9929, 0.5849], ["N", 0.1766, 0.1729, 0.5876], ["N", 0.3372, 0.5077, 0.585], ["N", 0.502, 0.8352, 0.5852], ["N", 0.5026, 0.3311, 0.5879], ["N", 0.668, 0.6647, 0.5862], ["N", 0.8388, 0.0049, 0.5853], ["N", 0.6702, 0.173, 0.5878], ["N", 0.8328, 0.4998, 0.5884], ["N", 0.0008, 0.8377, 0.5856], ["N", 0.0061, 0.3361, 0.5842], ["Ga", 0.168, 0.668, 0.5443], ["Ga", 0.3327, 0.999, 0.5439], ["Ga", 0.1689, 0.1678, 0.5451], ["Ga", 0.3338, 0.5013, 0.5439], ["Ga", 0.4996, 0.8331, 0.5441], ["Ga", 0.5006, 0.3321, 0.5456], ["Ga", 0.6667, 0.6661, 0.5443], ["Ga", 0.8342, 0.0004, 0.5438], ["Ga", 0.6668, 0.1686, 0.545], ["Ga", 0.8315, 0.4989, 0.5453], ["Ga", 0.0003, 0.834, 0.5441], ["Ga", 0.0014, 0.3336, 0.5432], ["N", 0.0, 0.5, 0.5306], ["N", 0.1667, 0.8333, 0.5306], ["N", 0.0, 0.0, 0.5306], ["N", 0.1667, 0.3333, 0.5306], ["N", 0.3333, 0.6667, 0.5306], ["N", 0.3333, 0.1667, 0.5306], ["N", 0.5, 0.5, 0.5306], ["N", 0.6667, 0.8333, 0.5306], ["N", 0.5, 0.0, 0.5306], ["N", 0.6667, 0.3333, 0.5306], ["N", 0.8333, 0.6667, 0.5306], ["N", 0.8333, 0.1667, 0.5306], ["Ga", 0.0, 0.5, 0.4888], ["Ga", 0.1667, 0.8333, 0.4888], ["Ga", 0.0, 0.0, 0.4888], ["Ga", 0.1667, 0.3333, 0.4888], ["Ga", 0.3333, 0.6667, 0.4888], ["Ga", 0.3333, 0.1667, 0.4888], ["Ga", 0.5, 0.5, 0.4888], ["Ga", 0.6667, 0.8333, 0.4888], ["Ga", 0.5, 0.0, 0.4888], ["Ga", 0.6667, 0.3333, 0.4888], ["Ga", 0.8333, 0.6667, 0.4888], ["Ga", 0.8333, 0.1667, 0.4888], ["N", 0.1667, 0.6667, 0.4751], ["N", 0.3333, 1.0, 0.4751], ["N", 0.1667, 0.1667, 0.4751], ["N", 0.3333, 0.5, 0.4751], ["N", 0.5, 0.8333, 0.4751], ["N", 0.5, 0.3333, 0.4751], ["N", 0.6667, 0.6667, 0.4751], ["N", 0.8333, 1.0, 0.4751], ["N", 0.6667, 0.1667, 0.4751], ["N", 0.8333, 0.5, 0.4751], ["N", 0.0, 0.8333, 0.4751], ["N", 1.0, 0.3333, 0.4751], ["Ga", 0.1667, 0.6667, 0.4332], ["Ga", 0.3333, 1.0, 0.4332], ["Ga", 0.1667, 0.1667, 0.4332], ["Ga", 0.3333, 0.5, 0.4332], ["Ga", 0.5, 0.8333, 0.4332], ["Ga", 0.5, 0.3333, 0.4332], ["Ga", 0.6667, 0.6667, 0.4332], ["Ga", 0.8333, 1.0, 0.4332], ["Ga", 0.6667, 0.1667, 0.4332], ["Ga", 0.8333, 0.5, 0.4332], ["Ga", 0.0, 0.8333, 0.4332], ["Ga", 1.0, 0.3333, 0.4332], ["N", 0.0, 0.5, 0.4196], ["N", 0.1667, 0.8333, 0.4196], ["N", 0.0, 0.0, 0.4196], ["N", 0.1667, 0.3333, 0.4196], ["N", 0.3333, 0.6667, 0.4196], ["N", 0.3333, 0.1667, 0.4196], ["N", 0.5, 0.5, 0.4196], ["N", 0.6667, 0.8333, 0.4196], ["N", 0.5, 0.0, 0.4196], ["N", 0.6667, 0.3333, 0.4196], ["N", 0.8333, 0.6667, 0.4196], ["N", 0.8333, 0.1667, 0.4196], ["Ga", 0.0, 0.5, 0.3777], ["Ga", 0.1667, 0.8333, 0.3777], ["Ga", 0.0, 0.0, 0.3777], ["Ga", 0.1667, 0.3333, 0.3777], ["Ga", 0.3333, 0.6667, 0.3777], ["Ga", 0.3333, 0.1667, 0.3777], ["Ga", 0.5, 0.5, 0.3777], ["Ga", 0.6667, 0.8333, 0.3777], ["Ga", 0.5, 0.0, 0.3777], ["Ga", 0.6667, 0.3333, 0.3777], ["Ga", 0.8333, 0.6667, 0.3777], ["Ga", 0.8333, 0.1667, 0.3777], ["N", 0.1667, 0.6667, 0.364], ["N", 0.3333, 1.0, 0.364], ["N", 0.1667, 0.1667, 0.364], ["N", 0.3333, 0.5, 0.364], ["N", 0.5, 0.8333, 0.364], ["N", 0.5, 0.3333, 0.364], ["N", 0.6667, 0.6667, 0.364], ["N", 0.8333, 1.0, 0.364], ["N", 0.6667, 0.1667, 0.364], ["N", 0.8333, 0.5, 0.364], ["N", 0.0, 0.8333, 0.364], ["N", 1.0, 0.3333, 0.364], ["H", 0.3333, 1.0, 0.3422], ["H", 0.1667, 0.1667, 0.3422], ["H", 0.3333, 0.5, 0.3422], ["H", 0.5, 0.8333, 0.3422], ["H", 0.6667, 0.6667, 0.3422], ["H", 0.6667, 0.1667, 0.3422], ["H", 0.8333, 0.5, 0.3422], ["H", 0.0, 0.8333, 0.3422], ["H", 1.0, 0.3333, 0.3422], ["Ga", 0.9858, 0.487, 0.9993], ["Ga", 0.1699, 0.838, 0.9975], ["Ga", 0.0056, 0.0014, 0.0041], ["Ga", 0.1653, 0.3331, 0.9999], ["Ga", 0.3276, 0.6656, 0.9967], ["Ga", 0.3325, 0.169, 0.0009], ["Ga", 0.4971, 0.4974, 0.9993], ["Ga", 0.6596, 0.8247, 0.9995], ["Ga", 0.5016, 0.0005, 0.0028], ["Ga", 0.6656, 0.3324, 0.0014], ["Ga", 0.8391, 0.6672, 0.0018], ["Ga", 0.8309, 0.1524, 0.9984], ["N", 0.1578, 0.6623, 0.0102], ["N", 0.3337, 0.0018, 0.0137], ["N", 0.1705, 0.1717, 0.015], ["N", 0.332, 0.502, 0.0127], ["N", 0.495, 0.8287, 0.0134], ["N", 0.4988, 0.3335, 0.0137], ["N", 0.6659, 0.6616, 0.0127], ["N", 0.8296, 0.9891, 0.0145], ["N", 0.6715, 0.1661, 0.0139], ["N", 0.8309, 0.4979, 0.015], ["N", 0.007, 0.8348, 0.015], ["N", 0.9958, 0.3254, 0.013], ["Ga", 0.1656, 0.6663, 0.054], ["Ga", 0.3327, 0.9999, 0.0556], ["Ga", 0.1679, 0.1683, 0.0564], ["Ga", 0.3332, 0.5008, 0.0548], ["Ga", 0.4992, 0.8318, 0.0553], ["Ga", 0.5, 0.3338, 0.0556], ["Ga", 0.6665, 0.6661, 0.0552], ["Ga", 0.8321, 0.9988, 0.0558], ["Ga", 0.6684, 0.167, 0.0556], ["Ga", 0.8336, 0.4997, 0.0561], ["Ga", 0.0017, 0.8333, 0.0561], ["Ga", 0.9993, 0.3319, 0.055], ["N", 0.0, 0.5, 0.0692], ["N", 0.1667, 0.8333, 0.0692], ["N", 0.0, 0.0, 0.0692], ["N", 0.1667, 0.3333, 0.0692], ["N", 0.3333, 0.6667, 0.0692], ["N", 0.3333, 0.1667, 0.0692], ["N", 0.5, 0.5, 0.0692], ["N", 0.6667, 0.8333, 0.0692], ["N", 0.5, 0.0, 0.0692], ["N", 0.6667, 0.3333, 0.0692], ["N", 0.8333, 0.6667, 0.0692], ["N", 0.8333, 0.1667, 0.0692], ["Ga", 0.0, 0.5, 0.111], ["Ga", 0.1667, 0.8333, 0.111], ["Ga", 0.0, 0.0, 0.111], ["Ga", 0.1667, 0.3333, 0.111], ["Ga", 0.3333, 0.6667, 0.111], ["Ga", 0.3333, 0.1667, 0.111], ["Ga", 0.5, 0.5, 0.111], ["Ga", 0.6667, 0.8333, 0.111], ["Ga", 0.5, 0.0, 0.111], ["Ga", 0.6667, 0.3333, 0.111], ["Ga", 0.8333, 0.6667, 0.111], ["Ga", 0.8333, 0.1667, 0.111], ["N", 0.1667, 0.6667, 0.1247], ["N", 0.3333, 1.0, 0.1247], ["N", 0.1667, 0.1667, 0.1247], ["N", 0.3333, 0.5, 0.1247], ["N", 0.5, 0.8333, 0.1247], ["N", 0.5, 0.3333, 0.1247], ["N", 0.6667, 0.6667, 0.1247], ["N", 0.8333, 1.0, 0.1247], ["N", 0.6667, 0.1667, 0.1247], ["N", 0.8333, 0.5, 0.1247], ["N", 0.0, 0.8333, 0.1247], ["N", 1.0, 0.3333, 0.1247], ["Ga", 0.1667, 0.6667, 0.1666], ["Ga", 0.3333, 1.0, 0.1666], ["Ga", 0.1667, 0.1667, 0.1666], ["Ga", 0.3333, 0.5, 0.1666], ["Ga", 0.5, 0.8333, 0.1666], ["Ga", 0.5, 0.3333, 0.1666], ["Ga", 0.6667, 0.6667, 0.1666], ["Ga", 0.8333, 1.0, 0.1666], ["Ga", 0.6667, 0.1667, 0.1666], ["Ga", 0.8333, 0.5, 0.1666], ["Ga", 0.0, 0.8333, 0.1666], ["Ga", 1.0, 0.3333, 0.1666], ["N", 0.0, 0.5, 0.1802], ["N", 0.1667, 0.8333, 0.1802], ["N", 0.0, 0.0, 0.1802], ["N", 0.1667, 0.3333, 0.1802], ["N", 0.3333, 0.6667, 0.1802], ["N", 0.3333, 0.1667, 0.1802], ["N", 0.5, 0.5, 0.1802], ["N", 0.6667, 0.8333, 0.1802], ["N", 0.5, 0.0, 0.1802], ["N", 0.6667, 0.3333, 0.1802], ["N", 0.8333, 0.6667, 0.1802], ["N", 0.8333, 0.1667, 0.1802], ["Ga", 0.0, 0.5, 0.2221], ["Ga", 0.1667, 0.8333, 0.2221], ["Ga", 0.0, 0.0, 0.2221], ["Ga", 0.1667, 0.3333, 0.2221], ["Ga", 0.3333, 0.6667, 0.2221], ["Ga", 0.3333, 0.1667, 0.2221], ["Ga", 0.5, 0.5, 0.2221], ["Ga", 0.6667, 0.8333, 0.2221], ["Ga", 0.5, 0.0, 0.2221], ["Ga", 0.6667, 0.3333, 0.2221], ["Ga", 0.8333, 0.6667, 0.2221], ["Ga", 0.8333, 0.1667, 0.2221], ["N", 0.1667, 0.6667, 0.2358], ["N", 0.3333, 1.0, 0.2358], ["N", 0.1667, 0.1667, 0.2358], ["N", 0.3333, 0.5, 0.2358], ["N", 0.5, 0.8333, 0.2358], ["N", 0.5, 0.3333, 0.2358], ["N", 0.6667, 0.6667, 0.2358], ["N", 0.8333, 1.0, 0.2358], ["N", 0.6667, 0.1667, 0.2358], ["N", 0.8333, 0.5, 0.2358], ["N", 0.0, 0.8333, 0.2358], ["N", 1.0, 0.3333, 0.2358], ["H", 0.3333, 1.0, 0.2576], ["H", 0.1667, 0.1667, 0.2576], ["H", 0.3333, 0.5, 0.2576], ["H", 0.5, 0.8333, 0.2576], ["H", 0.6667, 0.6667, 0.2576], ["H", 0.6667, 0.1667, 0.2576], ["H", 0.8333, 0.5, 0.2576], ["H", 0.0, 0.8333, 0.2576], ["H", 1.0, 0.3333, 0.2576], ["O", 0.2125, 0.0518, 0.7819], ["B", 0.1404, 0.472, 0.8439], ["Ga", 0.6549, 0.8392, 0.8873], ["O", 0.6676, 0.3412, 0.9623], ["B", 0.8669, 0.6892, 0.9371], ["Ga", 0.9637, 0.278, 0.9415], ["Ga", 0.3613, 0.6905, 0.7795], ["N", 0.337, 0.3135, 0.6742], ["N", 0.936, 0.7096, 0.8691], ["O", 0.6506, 0.0874, 0.7739], ["N", 0.8285, 0.102, 0.9576], ["O", 0.3371, 0.1856, 0.9597], ["Ga", 0.391, 0.5277, 0.738], ["O", 0.8251, 0.8557, 0.6933], ["O", 0.25, 0.3429, 0.7341], ["O", 0.8889, 0.2254, 0.637], ["B", 0.7046, 0.2964, 0.6728], ["N", 0.3533, 0.1817, 0.8437], ["Ga", 0.5826, 0.6579, 0.8235], ["O", 0.1875, 0.4574, 0.8164], ["O", 0.575, 0.6533, 0.7354], ["Ga", 0.313, 0.33, 0.9427], ["Ga", 0.036, 0.5495, 0.8044], ["Ga", 0.6628, 0.8088, 0.7143], ["O", 0.6828, 0.3602, 0.7587], ["N", 0.8828, 0.591, 0.7973], ["B", 0.2529, 0.411, 0.7986], ["Ga", 0.8242, 0.862, 0.6539], ["Ga", 0.9068, 0.6591, 0.7594], ["Ga", 0.9307, 0.7297, 0.8281], ["O", 0.8938, 0.3375, 0.7978], ["N", 0.4515, 0.9632, 0.8482], ["O", 0.1551, 0.018, 0.9011], ["O", 0.9044, 0.2829, 0.7352], ["O", 0.6317, 0.2612, 0.8165], ["O", 0.7484, 0.975, 0.737], ["Ga", 0.9201, 0.1286, 0.7255], ["O", 0.0331, 0.2692, 0.9076], ["O", 0.3485, 0.5112, 0.7799], ["Ga", 0.5107, 0.8282, 0.6538], ["O", 0.113, 0.8628, 0.8166], ["N", 0.3358, 0.0893, 0.6395], ["Ga", 0.0588, 0.6269, 0.8782], ["Ga", 0.2379, 0.2044, 0.7611], ["N", 0.6528, 0.8192, 0.9577], ["N", 0.8533, 0.3482, 0.6749], ["O", 0.8565, 0.7045, 0.6404], ["N", 0.1617, 0.4115, 0.8684], ["O", 0.3853, 0.9801, 0.6816], ["Ga", 0.1932, 0.5459, 0.6595], ["Ga", 0.1722, 0.6664, 0.736], ["O", 0.5735, 0.4851, 0.8079], ["O", 0.3403, 0.6668, 0.7383], ["Ga", 0.7043, 0.9434, 0.7778], ["Ga", 0.8549, 0.9609, 0.8355], ["B", 0.0789, 0.3941, 0.8941], ["O", 0.9814, 0.722, 0.6836], ["Ga", 0.304, 0.0028, 0.7187], ["Ga", 0.6361, 0.9803, 0.944], ["O", 0.0384, 0.0335, 0.8439], ["Ga", 0.3403, 0.468, 0.881], ["N", 0.0654, 0.5074, 0.9073], ["Ga", 0.328, 0.1577, 0.886], ["Ga", 0.2118, 0.8738, 0.7822], ["B", 0.5052, 0.0319, 0.7659], ["Ga", 0.7809, 0.2287, 0.8289], ["N", 0.4511, 0.1045, 0.9042], ["Ga", 0.7451, 0.5879, 0.8873], ["O", 0.9134, 0.4008, 0.9624], ["O", 0.6372, 0.4271, 0.8683], ["N", 0.6287, 0.2223, 0.6986], ["O", 0.6024, 0.46, 0.7028], ["B", 0.9454, 0.9476, 0.7614], ["O", 0.0334, 0.0805, 0.7474], ["O", 0.4155, 0.0002, 0.7897], ["N", 0.1564, 0.0171, 0.6978], ["O", 0.3685, 0.1962, 0.7334], ["Ga", 0.2189, 0.2157, 0.7032], ["O", 0.2215, 0.9036, 0.9575], ["N", 0.6448, 0.3272, 0.6477], ["Ga", 0.852, 0.9372, 0.9483], ["O", 0.805, 0.5685, 0.9225], ["O", 0.4716, 0.4886, 0.9587], ["O", 0.5007, 0.9959, 0.6389], ["N", 0.189, 0.3682, 0.6413], ["O", 0.748, 0.0384, 0.8215], ["O", 0.031, 0.0206, 0.9649], ["O", 0.1354, 0.5439, 0.6974], ["Ga", 0.0314, 0.1929, 0.654], ["O", 0.159, 0.3305, 0.9597], ["Ga", 0.1653, 0.0072, 0.6573], ["O", 0.7806, 0.7678, 0.8267], ["O", 0.1767, 0.8389, 0.7391], ["O", 0.2241, 0.2765, 0.7964], ["Ga", 0.4992, 0.3782, 0.8423], ["O", 0.2479, 0.7724, 0.8973], ["O", 0.0155, 0.4823, 0.6373], ["O", 0.0314, 0.1956, 0.6936], ["N", 0.3376, 0.69, 0.6412], ["O", 0.9034, 0.6929, 0.9651], ["O", 0.1082, 0.8112, 0.6404], ["N", 0.4606, 0.003, 0.7381], ["B", 0.9183, 0.3553, 0.6491], ["Ga", 0.3994, 0.0694, 0.9435], ["Ga", 0.5312, 0.3822, 0.6676], ["N", 0.5429, 0.7883, 0.7962], ["O", 0.5655, 0.7737, 0.853], ["Ga", 0.5299, 0.6503, 0.9368], ["N", 0.9233, 0.8229, 0.7472], ["O", 0.3433, 0.3218, 0.9034], ["O", 0.779, 0.2368, 0.8664], ["O", 0.9673, 0.5597, 0.7366], ["Ga", 0.6566, 0.169, 0.8954], ["N", 0.5953, 0.9593, 0.9043], ["O", 0.7725, 0.2796, 0.9243], ["Ga", 0.9757, 0.8932, 0.8842], ["B", 0.3236, 0.3836, 0.651], ["O", 0.5131, 0.0213, 0.963], ["O", 0.379, 0.5917, 0.9111], ["N", 0.0672, 0.548, 0.8431], ["Ga", 0.7884, 0.2719, 0.7644], ["Ga", 0.5578, 0.0319, 0.7041], ["Ga", 0.9485, 0.4316, 0.7077], ["N", 0.6704, 0.8467, 0.6375], ["Ga", 0.6976, 0.4329, 0.7965], ["Ga", 0.5447, 0.8934, 0.8295], ["Ga", 0.4578, 0.1025, 0.8267], ["Ga", 0.9876, 0.8554, 0.709], ["Ga", 0.415, 0.9237, 0.8873], ["O", 0.8379, 0.9411, 0.876], ["O", 0.8772, 0.9564, 0.7852], ["Ga", 0.181, 0.0738, 0.8204], ["O", 0.5692, 0.8778, 0.6918], ["O", 0.4564, 0.4692, 0.6378], ["N", 0.9129, 0.8304, 0.9241], ["Ga", 0.567, 0.3104, 0.7244], ["N", 0.0064, 0.0174, 0.6413], ["O", 0.4429, 0.5082, 0.8479], ["O", 0.3356, 0.6841, 0.9577], ["B", 0.9812, 0.7363, 0.655], ["Ga", 0.2397, 0.6349, 0.9237], ["B", 0.7783, 0.3493, 0.9487], ["O", 0.641, 0.676, 0.9026], ["Ga", 0.0982, 0.9395, 0.9388], ["B", 0.4072, 0.0273, 0.6531], ["N", 0.186, 0.6829, 0.7807]]}, "structure_after_r2scan": {"lattice_angstrom": [[9.567, 5.524, 0.0], [-9.567, 5.524, 0.0], [0.0, 0.0, 46.778]], "sites_fractional": [["Ga", 0.002, 0.5002, 0.597], ["Ga", 0.1613, 0.8311, 0.6006], ["Ga", 0.003, 0.0057, 0.5998], ["Ga", 0.172, 0.3427, 0.5994], ["Ga", 0.3351, 0.6709, 0.6013], ["Ga", 0.3369, 0.1561, 0.602], ["Ga", 0.4948, 0.4975, 0.5993], ["Ga", 0.6657, 0.834, 0.5988], ["Ga", 0.5, 0.9994, 0.5986], ["Ga", 0.6626, 0.3335, 0.6069], ["Ga", 0.8342, 0.6702, 0.5997], ["Ga", 0.8361, 0.1705, 0.5974], ["N", 0.1662, 0.6686, 0.5863], ["N", 0.3303, 0.9911, 0.585], ["N", 0.1743, 0.1717, 0.5876], ["N", 0.335, 0.5061, 0.5852], ["N", 0.4998, 0.8343, 0.5853], ["N", 0.5001, 0.3296, 0.588], ["N", 0.6652, 0.6631, 0.5864], ["N", 0.8363, 0.004, 0.5855], ["N", 0.6677, 0.1718, 0.5878], ["N", 0.8308, 0.4991, 0.5883], ["N", 0.9993, 0.8371, 0.5858], ["N", 0.0038, 0.3353, 0.5842], ["Ga", 0.1677, 0.6681, 0.5445], ["Ga", 0.3325, 0.9987, 0.544], ["Ga", 0.1685, 0.1676, 0.5452], ["Ga", 0.3336, 0.5012, 0.5441], ["Ga", 0.4993, 0.8331, 0.5442], ["Ga", 0.5004, 0.3321, 0.5457], ["Ga", 0.6663, 0.6658, 0.5445], ["Ga", 0.834, 0.0004, 0.544], ["Ga", 0.6664, 0.1684, 0.5451], ["Ga", 0.8313, 0.4989, 0.5453], ["Ga", 0.0003, 0.8341, 0.5443], ["Ga", 0.0012, 0.3336, 0.5433], ["N", 0.0, 0.5, 0.5306], ["N", 0.1667, 0.8333, 0.5306], ["N", 0.0, 0.0, 0.5306], ["N", 0.1667, 0.3333, 0.5306], ["N", 0.3333, 0.6667, 0.5306], ["N", 0.3333, 0.1667, 0.5306], ["N", 0.5, 0.5, 0.5306], ["N", 0.6667, 0.8333, 0.5306], ["N", 0.5, 0.0, 0.5306], ["N", 0.6667, 0.3333, 0.5306], ["N", 0.8333, 0.6667, 0.5306], ["N", 0.8333, 0.1667, 0.5306], ["Ga", 0.0, 0.5, 0.4888], ["Ga", 0.1667, 0.8333, 0.4888], ["Ga", 0.0, 0.0, 0.4888], ["Ga", 0.1667, 0.3333, 0.4888], ["Ga", 0.3333, 0.6667, 0.4888], ["Ga", 0.3333, 0.1667, 0.4888], ["Ga", 0.5, 0.5, 0.4888], ["Ga", 0.6667, 0.8333, 0.4888], ["Ga", 0.5, 0.0, 0.4888], ["Ga", 0.6667, 0.3333, 0.4888], ["Ga", 0.8333, 0.6667, 0.4888], ["Ga", 0.8333, 0.1667, 0.4888], ["N", 0.1667, 0.6667, 0.4751], ["N", 0.3333, 1.0, 0.4751], ["N", 0.1667, 0.1667, 0.4751], ["N", 0.3333, 0.5, 0.4751], ["N", 0.5, 0.8333, 0.4751], ["N", 0.5, 0.3333, 0.4751], ["N", 0.6667, 0.6667, 0.4751], ["N", 0.8333, 1.0, 0.4751], ["N", 0.6667, 0.1667, 0.4751], ["N", 0.8333, 0.5, 0.4751], ["N", 0.0, 0.8333, 0.4751], ["N", 1.0, 0.3333, 0.4751], ["Ga", 0.1667, 0.6667, 0.4332], ["Ga", 0.3333, 1.0, 0.4332], ["Ga", 0.1667, 0.1667, 0.4332], ["Ga", 0.3333, 0.5, 0.4332], ["Ga", 0.5, 0.8333, 0.4332], ["Ga", 0.5, 0.3333, 0.4332], ["Ga", 0.6667, 0.6667, 0.4332], ["Ga", 0.8333, 1.0, 0.4332], ["Ga", 0.6667, 0.1667, 0.4332], ["Ga", 0.8333, 0.5, 0.4332], ["Ga", 0.0, 0.8333, 0.4332], ["Ga", 1.0, 0.3333, 0.4332], ["N", 0.0, 0.5, 0.4196], ["N", 0.1667, 0.8333, 0.4196], ["N", 0.0, 0.0, 0.4196], ["N", 0.1667, 0.3333, 0.4196], ["N", 0.3333, 0.6667, 0.4196], ["N", 0.3333, 0.1667, 0.4196], ["N", 0.5, 0.5, 0.4196], ["N", 0.6667, 0.8333, 0.4196], ["N", 0.5, 0.0, 0.4196], ["N", 0.6667, 0.3333, 0.4196], ["N", 0.8333, 0.6667, 0.4196], ["N", 0.8333, 0.1667, 0.4196], ["Ga", 0.0, 0.5, 0.3777], ["Ga", 0.1667, 0.8333, 0.3777], ["Ga", 0.0, 0.0, 0.3777], ["Ga", 0.1667, 0.3333, 0.3777], ["Ga", 0.3333, 0.6667, 0.3777], ["Ga", 0.3333, 0.1667, 0.3777], ["Ga", 0.5, 0.5, 0.3777], ["Ga", 0.6667, 0.8333, 0.3777], ["Ga", 0.5, 0.0, 0.3777], ["Ga", 0.6667, 0.3333, 0.3777], ["Ga", 0.8333, 0.6667, 0.3777], ["Ga", 0.8333, 0.1667, 0.3777], ["N", 0.1667, 0.6667, 0.364], ["N", 0.3333, 1.0, 0.364], ["N", 0.1667, 0.1667, 0.364], ["N", 0.3333, 0.5, 0.364], ["N", 0.5, 0.8333, 0.364], ["N", 0.5, 0.3333, 0.364], ["N", 0.6667, 0.6667, 0.364], ["N", 0.8333, 1.0, 0.364], ["N", 0.6667, 0.1667, 0.364], ["N", 0.8333, 0.5, 0.364], ["N", 0.0, 0.8333, 0.364], ["N", 1.0, 0.3333, 0.364], ["H", 0.3333, 1.0, 0.3422], ["H", 0.1667, 0.1667, 0.3422], ["H", 0.3333, 0.5, 0.3422], ["H", 0.5, 0.8333, 0.3422], ["H", 0.6667, 0.6667, 0.3422], ["H", 0.6667, 0.1667, 0.3422], ["H", 0.8333, 0.5, 0.3422], ["H", 0.0, 0.8333, 0.3422], ["H", 1.0, 0.3333, 0.3422], ["Ga", 0.9844, 0.4872, 0.9992], ["Ga", 0.1692, 0.8377, 0.9974], ["Ga", 0.0058, 0.0025, 0.0039], ["Ga", 0.167, 0.3345, 0.9988], ["Ga", 0.3267, 0.6653, 0.997], ["Ga", 0.3322, 0.1688, 0.0009], ["Ga", 0.498, 0.4986, 0.9995], ["Ga", 0.6607, 0.8259, 0.9993], ["Ga", 0.5015, 0.0009, 0.0026], ["Ga", 0.6639, 0.3328, 0.0014], ["Ga", 0.8388, 0.6684, 0.002], ["Ga", 0.8327, 0.1557, 0.9971], ["N", 0.1567, 0.6623, 0.0106], ["N", 0.3337, 0.0017, 0.0137], ["N", 0.1707, 0.1724, 0.0149], ["N", 0.333, 0.5031, 0.0129], ["N", 0.4956, 0.8294, 0.0134], ["N", 0.4978, 0.3338, 0.014], ["N", 0.6664, 0.6631, 0.013], ["N", 0.8302, 0.992, 0.014], ["N", 0.672, 0.1673, 0.0136], ["N", 0.8298, 0.4983, 0.015], ["N", 0.0071, 0.836, 0.015], ["N", 0.9972, 0.327, 0.0125], ["Ga", 0.1652, 0.6662, 0.054], ["Ga", 0.3326, 1.0, 0.0555], ["Ga", 0.1679, 0.1687, 0.0561], ["Ga", 0.333, 0.5007, 0.0547], ["Ga", 0.4991, 0.8319, 0.0552], ["Ga", 0.4997, 0.3338, 0.0556], ["Ga", 0.6664, 0.6662, 0.0552], ["Ga", 0.8321, 0.9992, 0.0554], ["Ga", 0.6687, 0.1672, 0.0553], ["Ga", 0.8334, 0.4998, 0.056], ["Ga", 0.0018, 0.8337, 0.0561], ["Ga", 0.9995, 0.3319, 0.0546], ["N", 0.0, 0.5, 0.0692], ["N", 0.1667, 0.8333, 0.0692], ["N", 0.0, 0.0, 0.0692], ["N", 0.1667, 0.3333, 0.0692], ["N", 0.3333, 0.6667, 0.0692], ["N", 0.3333, 0.1667, 0.0692], ["N", 0.5, 0.5, 0.0692], ["N", 0.6667, 0.8333, 0.0692], ["N", 0.5, 0.0, 0.0692], ["N", 0.6667, 0.3333, 0.0692], ["N", 0.8333, 0.6667, 0.0692], ["N", 0.8333, 0.1667, 0.0692], ["Ga", 0.0, 0.5, 0.111], ["Ga", 0.1667, 0.8333, 0.111], ["Ga", 0.0, 0.0, 0.111], ["Ga", 0.1667, 0.3333, 0.111], ["Ga", 0.3333, 0.6667, 0.111], ["Ga", 0.3333, 0.1667, 0.111], ["Ga", 0.5, 0.5, 0.111], ["Ga", 0.6667, 0.8333, 0.111], ["Ga", 0.5, 0.0, 0.111], ["Ga", 0.6667, 0.3333, 0.111], ["Ga", 0.8333, 0.6667, 0.111], ["Ga", 0.8333, 0.1667, 0.111], ["N", 0.1667, 0.6667, 0.1247], ["N", 0.3333, 1.0, 0.1247], ["N", 0.1667, 0.1667, 0.1247], ["N", 0.3333, 0.5, 0.1247], ["N", 0.5, 0.8333, 0.1247], ["N", 0.5, 0.3333, 0.1247], ["N", 0.6667, 0.6667, 0.1247], ["N", 0.8333, 1.0, 0.1247], ["N", 0.6667, 0.1667, 0.1247], ["N", 0.8333, 0.5, 0.1247], ["N", 0.0, 0.8333, 0.1247], ["N", 1.0, 0.3333, 0.1247], ["Ga", 0.1667, 0.6667, 0.1666], ["Ga", 0.3333, 1.0, 0.1666], ["Ga", 0.1667, 0.1667, 0.1666], ["Ga", 0.3333, 0.5, 0.1666], ["Ga", 0.5, 0.8333, 0.1666], ["Ga", 0.5, 0.3333, 0.1666], ["Ga", 0.6667, 0.6667, 0.1666], ["Ga", 0.8333, 1.0, 0.1666], ["Ga", 0.6667, 0.1667, 0.1666], ["Ga", 0.8333, 0.5, 0.1666], ["Ga", 0.0, 0.8333, 0.1666], ["Ga", 1.0, 0.3333, 0.1666], ["N", 0.0, 0.5, 0.1802], ["N", 0.1667, 0.8333, 0.1802], ["N", 0.0, 0.0, 0.1802], ["N", 0.1667, 0.3333, 0.1802], ["N", 0.3333, 0.6667, 0.1802], ["N", 0.3333, 0.1667, 0.1802], ["N", 0.5, 0.5, 0.1802], ["N", 0.6667, 0.8333, 0.1802], ["N", 0.5, 0.0, 0.1802], ["N", 0.6667, 0.3333, 0.1802], ["N", 0.8333, 0.6667, 0.1802], ["N", 0.8333, 0.1667, 0.1802], ["Ga", 0.0, 0.5, 0.2221], ["Ga", 0.1667, 0.8333, 0.2221], ["Ga", 0.0, 0.0, 0.2221], ["Ga", 0.1667, 0.3333, 0.2221], ["Ga", 0.3333, 0.6667, 0.2221], ["Ga", 0.3333, 0.1667, 0.2221], ["Ga", 0.5, 0.5, 0.2221], ["Ga", 0.6667, 0.8333, 0.2221], ["Ga", 0.5, 0.0, 0.2221], ["Ga", 0.6667, 0.3333, 0.2221], ["Ga", 0.8333, 0.6667, 0.2221], ["Ga", 0.8333, 0.1667, 0.2221], ["N", 0.1667, 0.6667, 0.2358], ["N", 0.3333, 1.0, 0.2358], ["N", 0.1667, 0.1667, 0.2358], ["N", 0.3333, 0.5, 0.2358], ["N", 0.5, 0.8333, 0.2358], ["N", 0.5, 0.3333, 0.2358], ["N", 0.6667, 0.6667, 0.2358], ["N", 0.8333, 1.0, 0.2358], ["N", 0.6667, 0.1667, 0.2358], ["N", 0.8333, 0.5, 0.2358], ["N", 0.0, 0.8333, 0.2358], ["N", 1.0, 0.3333, 0.2358], ["H", 0.3333, 1.0, 0.2576], ["H", 0.1667, 0.1667, 0.2576], ["H", 0.3333, 0.5, 0.2576], ["H", 0.5, 0.8333, 0.2576], ["H", 0.6667, 0.6667, 0.2576], ["H", 0.6667, 0.1667, 0.2576], ["H", 0.8333, 0.5, 0.2576], ["H", 0.0, 0.8333, 0.2576], ["H", 1.0, 0.3333, 0.2576], ["O", 0.2088, 0.0468, 0.7824], ["B", 0.1424, 0.4662, 0.8446], ["Ga", 0.6531, 0.8361, 0.8871], ["O", 0.6559, 0.3394, 0.9624], ["B", 0.8657, 0.6915, 0.9372], ["Ga", 0.9436, 0.2862, 0.9364], ["Ga", 0.3587, 0.6831, 0.78], ["N", 0.3244, 0.2994, 0.6732], ["N", 0.9348, 0.7031, 0.8694], ["O", 0.6469, 0.0829, 0.7741], ["N", 0.8266, 0.1068, 0.9561], ["O", 0.3384, 0.1835, 0.96], ["Ga", 0.3894, 0.5222, 0.7381], ["O", 0.8198, 0.8551, 0.6936], ["O", 0.2449, 0.3389, 0.7343], ["O", 0.8834, 0.2239, 0.6371], ["B", 0.7014, 0.2946, 0.6732], ["N", 0.3526, 0.1782, 0.8439], ["Ga", 0.5808, 0.6538, 0.8236], ["O", 0.1937, 0.4593, 0.8171], ["O", 0.5721, 0.6528, 0.736], ["Ga", 0.3199, 0.3313, 0.943], ["Ga", 0.0326, 0.5427, 0.8054], ["Ga", 0.6578, 0.8073, 0.7147], ["O", 0.6777, 0.3555, 0.7589], ["N", 0.8819, 0.5868, 0.7976], ["B", 0.2538, 0.4075, 0.7991], ["Ga", 0.8196, 0.86, 0.6542], ["Ga", 0.9085, 0.6578, 0.7599], ["Ga", 0.9299, 0.7246, 0.8285], ["O", 0.8898, 0.3323, 0.7981], ["N", 0.4507, 0.9604, 0.849], ["O", 0.1545, 0.0147, 0.9008], ["O", 0.901, 0.2789, 0.7357], ["O", 0.6297, 0.2571, 0.8171], ["O", 0.7451, 0.9705, 0.7378], ["Ga", 0.9157, 0.1242, 0.726], ["O", 0.0263, 0.2521, 0.9065], ["O", 0.3499, 0.5056, 0.7802], ["Ga", 0.5061, 0.8263, 0.6543], ["O", 0.1129, 0.8572, 0.8174], ["N", 0.3293, 0.0829, 0.6394], ["Ga", 0.0532, 0.6144, 0.8794], ["Ga", 0.2301, 0.1982, 0.7615], ["N", 0.6553, 0.8199, 0.9575], ["N", 0.8497, 0.3456, 0.6754], ["O", 0.852, 0.7037, 0.6403], ["N", 0.1674, 0.4057, 0.8687], ["O", 0.3804, 0.9776, 0.6818], ["Ga", 0.188, 0.5432, 0.6595], ["Ga", 0.1682, 0.6601, 0.7376], ["O", 0.5733, 0.4806, 0.8082], ["O", 0.3347, 0.6585, 0.7389], ["Ga", 0.7004, 0.9383, 0.7783], ["Ga", 0.8532, 0.9561, 0.8351], ["B", 0.0807, 0.3793, 0.8937], ["O", 0.9726, 0.7182, 0.6837], ["Ga", 0.2966, 0.9965, 0.7194], ["Ga", 0.6326, 0.9771, 0.9439], ["O", 0.036, 0.0242, 0.8442], ["Ga", 0.3464, 0.4667, 0.8816], ["N", 0.0607, 0.4863, 0.909], ["Ga", 0.3266, 0.1543, 0.8859], ["Ga", 0.2106, 0.8687, 0.7831], ["B", 0.5017, 0.0274, 0.7662], ["Ga", 0.7787, 0.2245, 0.8294], ["N", 0.446, 0.0968, 0.9042], ["Ga", 0.7458, 0.5837, 0.8872], ["O", 0.9015, 0.4017, 0.9627], ["O", 0.6352, 0.4206, 0.8691], ["N", 0.6244, 0.222, 0.6989], ["O", 0.5808, 0.4523, 0.7035], ["B", 0.9413, 0.9432, 0.7621], ["O", 0.0288, 0.0777, 0.7484], ["O", 0.4127, 0.9932, 0.7902], ["N", 0.1499, 0.0116, 0.6985], ["O", 0.3612, 0.1903, 0.734], ["Ga", 0.2125, 0.2105, 0.7036], ["O", 0.2177, 0.9014, 0.9575], ["N", 0.6401, 0.3238, 0.648], ["Ga", 0.8545, 0.9452, 0.9473], ["O", 0.8068, 0.5697, 0.9229], ["O", 0.4795, 0.4904, 0.959], ["O", 0.4965, 0.9924, 0.6391], ["N", 0.1822, 0.3654, 0.6414], ["O", 0.7451, 0.0344, 0.822], ["O", 0.0294, 0.0198, 0.9649], ["O", 0.1326, 0.5381, 0.6974], ["Ga", 0.0249, 0.1902, 0.6544], ["O", 0.1712, 0.3367, 0.9593], ["Ga", 0.1609, 0.0062, 0.658], ["O", 0.7785, 0.7619, 0.8274], ["O", 0.1733, 0.8328, 0.7406], ["O", 0.2192, 0.2716, 0.797], ["Ga", 0.4997, 0.374, 0.8424], ["O", 0.2412, 0.757, 0.8976], ["O", 0.0096, 0.4811, 0.6374], ["O", 0.0239, 0.1894, 0.6939], ["N", 0.3338, 0.6873, 0.6414], ["O", 0.8992, 0.696, 0.9653], ["O", 0.103, 0.8073, 0.6408], ["N", 0.4564, 0.0009, 0.7384], ["B", 0.9133, 0.3541, 0.6492], ["Ga", 0.3951, 0.0638, 0.9435], ["Ga", 0.5206, 0.3726, 0.6679], ["N", 0.5401, 0.7839, 0.7967], ["O", 0.5607, 0.768, 0.8533], ["Ga", 0.5381, 0.6494, 0.9365], ["N", 0.9184, 0.8192, 0.7478], ["O", 0.3476, 0.3197, 0.9038], ["O", 0.777, 0.2325, 0.867], ["O", 0.9648, 0.555, 0.7369], ["Ga", 0.6485, 0.1615, 0.8949], ["N", 0.5905, 0.9534, 0.9043], ["O", 0.764, 0.2822, 0.924], ["Ga", 0.9741, 0.89, 0.8838], ["B", 0.3154, 0.3771, 0.651], ["O", 0.5109, 0.019, 0.963], ["O", 0.3806, 0.5873, 0.9123], ["N", 0.0614, 0.5342, 0.8443], ["Ga", 0.7836, 0.2673, 0.7645], ["Ga", 0.5525, 0.0314, 0.7042], ["Ga", 0.9467, 0.4269, 0.708], ["N", 0.6646, 0.8422, 0.6378], ["Ga", 0.6969, 0.4288, 0.7966], ["Ga", 0.5418, 0.8887, 0.8299], ["Ga", 0.4556, 0.0977, 0.827], ["Ga", 0.979, 0.8511, 0.7093], ["Ga", 0.4073, 0.9136, 0.8877], ["O", 0.835, 0.9373, 0.8757], ["O", 0.8737, 0.9522, 0.7862], ["Ga", 0.1806, 0.0697, 0.8209], ["O", 0.5661, 0.8777, 0.6921], ["O", 0.4497, 0.4634, 0.6383], ["N", 0.9123, 0.8319, 0.9238], ["Ga", 0.5591, 0.3059, 0.7248], ["N", 0.0017, 0.0156, 0.6416], ["O", 0.4447, 0.5045, 0.8483], ["O", 0.3278, 0.6858, 0.9585], ["B", 0.9755, 0.7333, 0.6552], ["Ga", 0.2366, 0.6223, 0.9246], ["B", 0.768, 0.3519, 0.9488], ["O", 0.6416, 0.672, 0.9021], ["Ga", 0.097, 0.9404, 0.9385], ["B", 0.4018, 0.0229, 0.6533], ["N", 0.1835, 0.6761, 0.7818]]}, "definitions": "The barrier for holes is the channel's valence edge less the insulator's, and that for electrons is the insulator's conduction edge less the channel's. By our own rule, the glass's valence edge passes over one filled level for every 20 anions, which in oxides usually puts it 0.2 to 0.7 eV under the highest, and with nitrogen can put it further. Its conduction edge passes over up to as many empty levels that are spread over fewer than ten atoms.", "run_times": ["r²SCAN and HSE06 on the channel's crystal (4 atoms): 11 s on 16 vCPUs (Intel Xeon).", "melt, quench and vibrations of the glass with PET-MAD, 6 runs (129 atoms): 1,015 to 3,380 s each on 4 vCPUs (AMD EPYC, Intel Xeon).", "r²SCAN relaxation of the glass in the DFT code, 6 runs (129 atoms): 356 to 575 s each on 16 vCPUs (Intel Xeon).", "levels of the glass in the DFT code, once with HSE06 and twice with dielectric-dependent PBE0, 6 runs (129 atoms): 550 to 1,030 s each on 16 vCPUs (Intel Xeon).", "melt and quench of the insulator on the channel with PET-MAD, 10 runs (314 atoms): 778 to 2,896 s each on 16 vCPUs (AMD EPYC, Intel Xeon).", "r²SCAN relaxation of the stack in the DFT code, 10 runs (404 atoms): 396 to 1,041 s each on 16 vCPUs (Intel Xeon)."]}